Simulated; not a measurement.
{"formula": "Ca2Au3Sn", "space_group": "Fmmm", "property": "Mössbauer parameters", "of": {"nucleus": "197Au"}, "method": {"name": "r²SCAN", "program": "dft", "known_error": "Those of linear gold(I) were 11 to 38% too small, and those of square-planar gold(III) up to 1.9 mm/s off, most of all where the measured one is near zero."}, "notes": ["Spin–orbit coupling is left out, which can move the gradients at and beside Au and Sn. In our tests it moved some heavy elements' by next to nothing, and Bi's in Bi₂Se₃ by over half.", "The line was fitted to shifts from −1.47 to +2.45 mm/s, so one outside that range may be further off."], "values": {"sites": {"Au1": {"isomer_shift_mm_per_s": null, "quadrupole_splitting_mm_per_s": 2.41, "Vzz_1e21_V_per_m2": 20.6, "asymmetry": 0.79, "Vzz_axis": "along a"}, "Au2": {"isomer_shift_mm_per_s": null, "quadrupole_splitting_mm_per_s": 3.46, "Vzz_1e21_V_per_m2": 31.0, "asymmetry": 0.55, "Vzz_axis": "along a"}}}, "structure": {"cell": {"a": 7.226, "b": 9.443, "c": 16.425}, "sites": [["Ca", "8f", 0.25, 0.25, 0.25], ["Ca", "8g", 0.2379, 0, 0], ["Au", "8i", 0, 0, 0.1681], ["Au", "16m", 0, 0.248, 0.4165], ["Sn", "8i", 0, 0, 0.3346]], "relaxed_in": "r²SCAN", "starting_structure": "a calculated one from the Alexandria database"}, "ground_state": {"method": "r²SCAN", "program": "dft", "energy_above_hull_meV_per_atom": 58, "magnetic_order": "none"}, "notes_on_the_results": {"notes": ["The parameters are for atoms at rest. Velocities are for the γ ray of 77.3 keV. The splitting has the sign of eQVzz, for the ground level's tabulated quadrupole moment Q of +547 mb (Stone, IAEA, INDC(NDS)-0833, 2021). A site's number counts its element's sites in the structure's order.", "At Au1 the isomer shift comes out as +3.94 mm/s.", "At Au2 the isomer shift comes out as +4.28 mm/s.", "By Löwdin's projections in the DFT code, Au1's d orbitals hold 9.69 electrons, and dxy + dx²−y² − (dxz + dyz)/2 − dz² is −0.03, with z along the axis of Vzz; Au2's d orbitals hold 9.71 electrons, and dxy + dx²−y² − (dxz + dyz)/2 − dz² is −0.06, with z along the axis of Vzz. These counts move charge from anions to cations, so they compare only between sites with like neighbours, and to about 0.03 electron. A positive imbalance makes Vzz more positive, but uneven p orbitals, which aren't counted, often outweigh it.", "The isomer shift is against a source in Pt, from the density at the nucleus by a straight line that is fitted to the measured shifts of 12 sites. It misses those by nearly a fifth of their range, so the shift isn't given as a value."]}, "run_times": {"this_property": ["r²SCAN single point with electric field gradients (12 atoms, 720 k-points): 2.3 min on 4 vCPUs (Intel Xeon).", "r²SCAN single point with electric field gradients on a coarser k-mesh as a check (12 atoms, 320 k-points): 29 s on 4 vCPUs (Intel Xeon).", "r²SCAN single point (12 atoms, 320 k-points): 10 s on 16 vCPUs (AMD EPYC).", "Together these used 14 vCPU-minutes."]}}